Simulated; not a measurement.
{"material": "Pbcn W₂C(111) on I4₁md TaP(103)", "family": "joints between two conductors", "design": {"substrate": "TaP", "film": "W2C", "fit": 1}, "method": "One abrupt interface between two stoichiometric slabs in vacuum, at 0 K, with the film strained to the substrate. Indices are on the axes of each space group's standard setting. Each crystal was relaxed beforehand in r²SCAN+rVV10 in VASP. The learned potential PET-MAD ranked its faces and endings, and with D3 chose the arrangement, and but for magnetic metals and some other magnets set the film's thinning and inner displacements and each slab's far face, which DFT holds as they are. r²SCAN+rVV10 in our DFT code (PAW, 480 eV, dipole correction) relaxed up to 6 Å on each side of the interface, and the same atoms of each slab alone, for up to three pairs of endings. The values are those of the pair with the highest work of separation less the cost of its two cuts, which is the potential's less what the bare slabs gain in DFT.", "check_against_measurements": {"summary": "The works were compared with published values for 30 pairs. The 6 pairs of solid elements, whose values rest on estimated surface energies, were 0.27 J/m² off (root mean square), but the 24 of a metal on a carbide, nitride or boride, mostly measured as liquid drops and then raised by 28% (the median by which the solid metals' calculated surface energies exceed their liquids' measured surface tensions), were 1.3 J/m² too high on average, and their differences hardly beat predicting none (1.15 against 1.26 J/m²). The work functions of 41 faces, nearly all of elements, were 0.31 eV off, and 0.11 eV too low on average. Works between other compounds, and the distance, are unchecked. About a fifth of the library was added after this comparison: most of its magnets, ordered alloys and semimetals, every crystal of over 24 atoms, and those with Pr, Nd or a noble gas.", "properties": {"work of separation": {"bar": "missed, with an error in a change of 1.18 J/m², against a bar of 0.45 and 1.44 for predicting no change", "least_change_taken_as_resolved": "1.45 J/m²"}, "contact potential": {"bar": "missed, with an error in a change of 0.41 eV, against a bar of 0.30 and 0.82 for predicting no change", "least_change_taken_as_resolved": "0.45 eV"}}}, "warnings": ["Nothing tests how far the two crystals would react in time, or whether this interface could be grown. Other faces, endings or oxygen contents can give very different values."], "caution": "Some of these results are doubtful; see the notes after them.", "substrate": {"formula": "TaP", "space_group": "I4_1md", "lattice_lengths_A": [3.318, 3.318, 11.35], "face": "(103)", "cells_in_the_ending": 1, "outer_planes_before_relaxing": "P, TaP at 0.6 Å, Ta at 1.2 Å, P at 2.5 Å", "on_the_relaxed_bare_face": "each element's outermost atom lies at a depth of 0.0 Å for P and 0.8 Å for Ta", "bare_work_function_eV": 4.96}, "film": {"formula": "W2C", "space_group": "Pbcn", "lattice_lengths_A": [4.705, 6.063, 5.194], "face": "(111)", "cells_in_the_ending": 1, "outer_planes_before_relaxing": "W₂, W₂ at 0.9 Å, WC₂ at 1.3 Å, WC₂ at 1.9 Å", "on_the_relaxed_bare_face": "each element's outermost atom lies at a depth of 0.0 Å for W and 0.8 Å for C", "note": "The lattice lengths are the unstrained crystal's, and the bare levels the strained film's.", "bare_work_function_eV": 4.4}, "fit": "2 cells of W₂C(111) on 4 of TaP(103), with [1-10] along [3-1-1], in 100.2 Å² and 176 atoms; the film is strained by +4.8% and −2.5% in the plane and −1.0% along its normal", "values": {"work_of_separation_J_per_m2": 3.58, "shortest_distance_across_A": 2.33, "contact_potential_eV": -0.56}, "standard_errors": {}, "definitions": {"work_of_separation_J_per_m2": "The energy to part the interface into two relaxed slabs, with the film still strained.", "shortest_distance_across_A": "The shortest distance between an atom of the substrate and one of the film.", "contact_potential_eV": "The film's work function less the substrate's, on the bare faces that join."}, "search": ["the learned potential PET-MAD, with D3's dispersion, relaxed 48 placings of 3 pairs of endings, and has a work of separation of 3.63 J/m² for this one", "TaP ends, before relaxing and in one cell of its face, in P, TaP at 0.6 Å, Ta at 1.2 Å, P at 2.5 Å", "W₂C ends, before relaxing and in one cell of its face, in W₂, W₂ at 0.9 Å, WC₂ at 1.3 Å, WC₂ at 1.9 Å"], "other_endings": ["in the same DFT with W₂C ending in W, W₂ at 0.7 Å, WC₂ at 1.1 Å, WC₂ at 1.7 Å (the cut goes through a plane of W₂, and leaves it partly filled, with W), which ranks 0.43 J/m² behind: contact potential −0.64 eV and work of separation 3.19 J/m², with a bare work function of 4.32 eV for W₂C and C–Ta nearest across (its joined cell's furthest atom, of W, moved 0.37 Å)", "in the same DFT with W₂C ending in W₂, WC₂ at 0.5 Å, WC₂ at 1.2 Å, W₂ at 1.6 Å, which ranks 0.69 J/m² behind: contact potential −0.62 eV and work of separation 2.88 J/m², with a bare work function of 4.34 eV for W₂C and C–Ta nearest across (its joined cell's furthest atom, of W, moved 0.33 Å)"], "bonding": "shortest distance across 2.33 Å (W–P, the film's atom first); contacts within 1.17 times their covalent radii and 0.7 Å of both atoms' shortest: W–P 14.0 per nm² at 2.33–2.72 Å, C–Ta 1.0 per nm² at 2.46 Å, W–Ta 5.0 per nm² at 2.65–3.16 Å", "structure": {"cell_A": [[1.659, 7.548, 0.0], [-13.271, 0.0, 0.0], [0.0, 0.0, 38.4]], "symbols": "Ta Ta P P Ta Ta P P Ta Ta P P Ta Ta P P Ta Ta P P Ta Ta P P Ta Ta P P Ta Ta P P Ta Ta P P Ta Ta P P Ta Ta P P Ta Ta P P Ta Ta P P Ta Ta P P Ta Ta P P Ta Ta P P Ta Ta P P Ta Ta P P Ta Ta P P Ta Ta P P W W C C W W C C W W W W W W C C W W C C W W W W W W C C W W C C W W W W W W C C W W C C W W W W W W C C W W C C W W W W W W C C W W C C W W W W W W C C W W C C W W W W W W C C W W C C W W W W", "substrate_atoms": 80, "positions_from_the_learned_potential_A": [[-8.29, 2.23, 7.83], [-8.3, 5.57, 8.19], [-9.95, 0.38, 7.63], [-9.95, 3.84, 8.58], [-8.29, 0.15, 9.75], [-8.29, 3.34, 10.5], [-8.29, 5.9, 10.55], [-9.95, 1.52, 11.13], [-9.95, 5.47, 12.38], [-8.29, 1.15, 13.0], [-8.29, 3.67, 13.0], [-8.28, 6.89, 13.66], [-9.95, 3.27, 14.87], [-9.98, 6.49, 15.5], [-8.3, 1.48, 15.47], [-8.29, 4.75, 16.12], [-9.96, 1.06, 17.36], [-10.06, 4.31, 17.89], [-9.96, 6.8, 18.07], [-8.33, 2.65, 18.28], [-4.98, 2.23, 7.83], [-4.98, 5.57, 8.19], [-6.64, 0.38, 7.63], [-6.64, 3.84, 8.58], [-4.98, 0.15, 9.75], [-4.98, 3.34, 10.5], [-4.98, 5.9, 10.55], [-6.64, 1.52, 11.13], [-6.64, 5.47, 12.38], [-4.98, 1.15, 13.0], [-4.98, 3.67, 13.0], [-4.98, 6.89, 13.65], [-6.63, 3.3, 14.88], [-6.6, 6.52, 15.58], [-4.97, 1.48, 15.45], [-4.91, 4.69, 16.15], [-6.59, 1.13, 17.29], [-6.54, 4.45, 17.93], [-6.55, 6.95, 18.2], [-4.84, 2.51, 18.57], [-1.66, 2.23, 7.83], [-1.66, 5.57, 8.19], [-3.32, 0.38, 7.63], [-3.32, 3.84, 8.58], [-1.66, 0.15, 9.75], [-1.66, 3.34, 10.5], [-1.66, 5.9, 10.55], [-3.32, 1.52, 11.13], [-3.32, 5.47, 12.38], [-1.66, 1.15, 13.0], [-1.66, 3.67, 13.0], [-1.67, 6.89, 13.61], [-3.31, 3.26, 14.86], [-3.3, 6.49, 15.51], [-1.67, 1.45, 15.46], [-1.69, 4.65, 16.13], [-3.34, 1.06, 17.27], [-3.17, 4.26, 18.19], [-3.26, 6.74, 18.02], [-1.59, 2.33, 18.6], [-11.61, 2.23, 7.83], [-11.61, 5.57, 8.19], [0.0, 0.38, 7.63], [-0.0, 3.84, 8.58], [-11.61, 0.15, 9.75], [-11.61, 3.34, 10.5], [-11.61, 5.9, 10.55], [-0.0, 1.52, 11.13], [0.0, 5.47, 12.38], [-11.61, 1.15, 13.0], [-11.61, 3.67, 13.0], [-11.61, 6.9, 13.62], [-0.01, 3.25, 14.86], [-0.03, 6.46, 15.46], [-11.6, 1.46, 15.48], [-11.65, 4.67, 16.08], [-0.02, 0.97, 17.25], [-0.03, 4.23, 17.94], [-0.21, 6.75, 17.92], [-11.71, 2.25, 18.76], [-6.55, 3.5, 30.7], [-7.25, 6.34, 30.51], [-6.45, 1.49, 30.6], [-5.45, 5.34, 30.77], [-3.72, 4.36, 30.13], [-4.47, 7.12, 29.99], [-9.22, 6.06, 29.99], [-10.08, 2.41, 29.99], [-8.36, 1.28, 29.67], [-8.88, 4.09, 29.41], [-5.21, 2.12, 28.91], [-6.0, 4.9, 28.56], [-8.22, 6.71, 28.04], [-10.54, 1.94, 27.81], [-7.92, 4.69, 27.61], [-8.7, 0.96, 27.62], [-5.21, 7.51, 27.41], [-7.62, 2.73, 27.05], [-4.95, 5.52, 26.82], [-5.79, 1.74, 26.87], [-9.79, 4.49, 26.63], [-4.65, 3.48, 26.36], [-6.84, 5.33, 25.85], [-9.19, 0.48, 25.6], [-3.92, 6.1, 25.08], [-6.24, 1.3, 24.85], [-3.57, 4.11, 24.57], [-4.42, 0.32, 24.59], [-8.39, 3.09, 24.42], [-9.14, 5.86, 24.08], [-8.14, 1.05, 23.91], [-7.32, 4.85, 23.84], [-5.47, 3.88, 23.64], [-6.17, 6.6, 23.34], [-10.01, 0.95, 22.88], [-3.22, 7.38, 22.59], [-7.12, 1.61, 22.2], [-7.8, 4.52, 21.8], [-5.12, 7.17, 21.55], [-5.94, 3.44, 21.72], [-4.07, 2.51, 21.38], [-4.9, 5.17, 21.03], [-9.63, 4.3, 20.8], [-10.5, 0.41, 20.83], [-7.09, 6.97, 20.65], [-9.51, 2.25, 20.37], [-5.63, 0.36, 19.98], [-6.72, 2.78, 19.96], [0.92, 7.28, 30.7], [-1.45, 2.57, 30.51], [1.02, 5.26, 30.6], [-12.92, 1.57, 30.77], [-11.18, 0.59, 30.13], [-11.94, 3.35, 29.99], [-3.42, 2.29, 29.99], [-2.62, 6.18, 29.99], [-0.89, 5.05, 29.67], [-3.07, 0.31, 29.41], [-11.01, 5.89, 28.91], [-0.19, 1.13, 28.56], [-2.41, 2.93, 28.04], [-3.07, 5.71, 27.81], [-2.11, 0.92, 27.61], [-1.24, 4.73, 27.62], [0.59, 3.74, 27.41], [-0.15, 6.5, 27.05], [-12.42, 1.74, 26.82], [-11.6, 5.51, 26.87], [-3.99, 0.71, 26.63], [-10.45, 7.26, 26.36], [-1.03, 1.55, 25.85], [-1.72, 4.25, 25.6], [-11.39, 2.33, 25.11], [-12.07, 5.1, 24.84], [-11.06, 0.32, 24.62], [-10.23, 4.09, 24.64], [-0.94, 6.88, 24.39], [-3.32, 2.11, 24.02], [-0.72, 4.88, 23.85], [-1.52, 1.09, 23.81], [-12.95, 0.1, 23.65], [-0.38, 2.86, 23.4], [-2.57, 4.73, 22.74], [-10.7, 3.62, 22.67], [0.32, 5.57, 22.14], [-1.95, 0.78, 21.76], [0.63, 3.49, 21.73], [1.55, 7.3, 21.63], [-9.86, 6.26, 21.46], [-12.25, 1.49, 21.17], [-3.76, 0.5, 20.8], [-3.07, 4.38, 20.54], [-1.25, 3.4, 20.69], [-1.59, 6.17, 20.0], [-11.61, 4.26, 20.15], [1.34, 6.73, 19.66]], "relaxed_positions_A": [[-8.29, 2.23, 7.83], [-8.3, 5.57, 8.19], [-9.95, 0.38, 7.63], [-9.95, 3.84, 8.58], [-8.29, 0.15, 9.75], [-8.29, 3.34, 10.5], [-8.29, 5.9, 10.55], [-9.95, 1.52, 11.13], [-9.95, 5.47, 12.38], [-8.29, 1.15, 13.0], [-8.29, 3.67, 13.0], [-8.28, 6.89, 13.65], [-9.95, 3.3, 14.88], [-9.98, 6.52, 15.51], [-8.3, 1.48, 15.48], [-8.29, 4.76, 16.13], [-9.96, 1.09, 17.35], [-10.03, 4.35, 17.93], [-9.94, 6.84, 18.06], [-8.33, 2.68, 18.3], [-4.98, 2.23, 7.83], [-4.98, 5.57, 8.19], [-6.64, 0.38, 7.63], [-6.64, 3.84, 8.58], [-4.98, 0.15, 9.75], [-4.98, 3.34, 10.5], [-4.98, 5.9, 10.55], [-6.64, 1.52, 11.13], [-6.64, 5.47, 12.38], [-4.98, 1.15, 13.0], [-4.98, 3.67, 13.0], [-4.98, 6.88, 13.65], [-6.63, 3.31, 14.9], [-6.61, 6.52, 15.59], [-4.97, 1.47, 15.46], [-4.91, 4.69, 16.17], [-6.61, 1.11, 17.3], [-6.55, 4.45, 17.97], [-6.62, 6.95, 18.21], [-4.88, 2.52, 18.52], [-1.66, 2.23, 7.83], [-1.66, 5.57, 8.19], [-3.32, 0.38, 7.63], [-3.32, 3.84, 8.58], [-1.66, 0.15, 9.75], [-1.66, 3.34, 10.5], [-1.66, 5.9, 10.55], [-3.32, 1.52, 11.13], [-3.32, 5.47, 12.38], [-1.66, 1.15, 13.0], [-1.66, 3.67, 13.0], [-1.67, 6.89, 13.62], [-3.31, 3.28, 14.88], [-3.31, 6.51, 15.53], [-1.66, 1.46, 15.48], [-1.69, 4.68, 16.15], [-3.34, 1.07, 17.3], [-3.18, 4.28, 18.21], [-3.24, 6.76, 18.08], [-1.6, 2.4, 18.61], [-11.61, 2.23, 7.83], [-11.61, 5.57, 8.19], [0.0, 0.38, 7.63], [-0.0, 3.84, 8.58], [-11.61, 0.15, 9.75], [-11.61, 3.34, 10.5], [-11.61, 5.9, 10.55], [-0.0, 1.52, 11.13], [0.0, 5.47, 12.38], [-11.61, 1.15, 13.0], [-11.61, 3.67, 13.0], [-11.61, 6.89, 13.63], [-0.01, 3.27, 14.87], [-0.03, 6.48, 15.48], [-11.62, 1.48, 15.5], [-11.64, 4.68, 16.1], [-0.01, 1.03, 17.33], [-0.04, 4.26, 17.99], [-0.18, 6.79, 17.95], [-11.63, 2.34, 18.74], [-6.54, 3.51, 30.78], [-7.25, 6.35, 30.59], [-6.44, 1.5, 30.68], [-5.45, 5.35, 30.85], [-3.71, 4.37, 30.22], [-4.47, 7.13, 30.08], [-9.22, 6.07, 30.08], [-10.08, 2.42, 30.07], [-8.36, 1.29, 29.75], [-8.88, 4.09, 29.5], [-5.2, 2.13, 28.99], [-6.0, 4.91, 28.64], [-8.21, 6.71, 28.13], [-10.53, 1.95, 27.89], [-7.91, 4.7, 27.69], [-8.7, 0.97, 27.7], [-5.21, 7.52, 27.5], [-7.62, 2.74, 27.13], [-4.95, 5.52, 26.9], [-5.79, 1.75, 26.95], [-9.79, 4.49, 26.71], [-4.64, 3.49, 26.44], [-6.83, 5.34, 25.93], [-9.18, 0.49, 25.68], [-3.95, 6.11, 25.18], [-6.22, 1.31, 24.92], [-3.57, 4.11, 24.65], [-4.4, 0.33, 24.67], [-8.38, 3.08, 24.53], [-9.15, 5.86, 24.15], [-8.14, 1.04, 23.98], [-7.32, 4.85, 23.91], [-5.49, 3.86, 23.71], [-6.09, 6.6, 23.4], [-10.01, 0.97, 22.95], [-3.2, 7.36, 22.65], [-7.16, 1.59, 22.25], [-7.77, 4.55, 21.88], [-5.1, 7.17, 21.58], [-5.96, 3.41, 21.78], [-4.06, 2.48, 21.5], [-4.91, 5.12, 21.1], [-9.63, 4.28, 20.96], [-10.48, 0.43, 20.91], [-7.06, 6.96, 20.69], [-9.51, 2.25, 20.38], [-5.58, 0.4, 20.03], [-6.7, 2.76, 20.0], [0.92, 7.29, 30.78], [-1.44, 2.58, 30.59], [1.02, 5.27, 30.68], [-12.91, 1.57, 30.85], [-11.18, 0.6, 30.22], [-11.93, 3.35, 30.08], [-3.41, 2.3, 30.08], [-2.61, 6.19, 30.07], [-0.89, 5.06, 29.75], [-3.07, 0.32, 29.5], [-11.01, 5.9, 28.99], [-0.19, 1.14, 28.64], [-2.41, 2.94, 28.13], [-3.07, 5.72, 27.89], [-2.11, 0.93, 27.69], [-1.24, 4.74, 27.7], [0.6, 3.75, 27.5], [-0.15, 6.51, 27.13], [-12.42, 1.75, 26.9], [-11.59, 5.52, 26.95], [-3.98, 0.72, 26.71], [-10.45, 7.26, 26.44], [-1.03, 1.56, 25.93], [-1.72, 4.26, 25.68], [-11.38, 2.34, 25.19], [-12.02, 5.12, 24.92], [-11.05, 0.33, 24.69], [-10.21, 4.09, 24.71], [-0.91, 6.9, 24.49], [-3.34, 2.1, 24.08], [-0.71, 4.87, 23.95], [-1.51, 1.11, 23.88], [-12.95, 0.08, 23.7], [-0.32, 2.88, 23.47], [-2.58, 4.75, 22.86], [-10.71, 3.62, 22.76], [0.3, 5.56, 22.24], [-1.89, 0.81, 21.84], [0.63, 3.49, 21.78], [1.56, 7.27, 21.68], [-9.82, 6.28, 21.5], [-12.27, 1.48, 21.24], [-3.73, 0.47, 20.91], [-3.1, 4.32, 20.67], [-1.28, 3.39, 20.75], [-1.45, 6.22, 20.03], [-11.58, 4.24, 20.23], [1.36, 6.67, 19.7]], "largest_force_eV_per_A": 0.02}, "notes_on_the_results": {"warnings": ["TaP has few states at its Fermi level, which its faces, strain or doping can therefore move, and it's calculated without spin–orbit coupling."]}, "run_times": ["structure search with the learned potential PET-MAD and D3 (176 atoms): 370 s on 16 vCPUs (AMD EPYC).", "r²SCAN+rVV10 relaxation of a slab in our DFT code, 7 runs (80 to 176 atoms): 99 to 999 s each on 16 vCPUs (AMD EPYC, Intel Xeon).", "r²SCAN+rVV10 single point of a slab in our DFT code, 3 runs (176 atoms): 321 to 535 s each on 60 vCPUs (AMD EPYC, Intel Xeon).", "r²SCAN+rVV10 single point of a slab in our DFT code, 4 runs (80 to 96 atoms): 172 to 489 s each on 16 vCPUs (AMD EPYC, Intel Xeon)."]}